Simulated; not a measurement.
{"formula": "Sr2ZnMoO6", "space_group": "Fm-3m", "property": "effective masses", "method": {"name": "r²SCAN without spin–orbit coupling or phonons, as the bare bands' conductivity masses, averaged over each edge's carriers at 300 K", "program": "The DFT code and BoltzTraP2 26.3.1", "known_error": "In our tests against HSE06 with spin–orbit coupling, r²SCAN's mean masses were 8% off for the electrons of 12 semiconductors and 13% off for the holes of nine, which were mostly too light."}, "notes": ["The distance to the next band is the least at one k-point, among the states within 0.1 eV of the edge.", "The remaining notes are on the crystal's structure and ground state.", "A real form can lie above another if it is made at high pressure or temperature. DFT can also misrank two forms, as r²SCAN puts rutile above anatase, and hcp Co above bcc.", "The gap in r²SCAN is typically 20 to 30% too narrow, by our tests."], "values": {"electron_mass_mₑ": 1.8, "electron_density_of_states_mass_mₑ": 4.3, "effective_density_of_conduction_states_at_300_K_per_cm3": 2.2e+20, "conduction_bottom_at": "X", "distance_to_the_next_conduction_band_eV": 0.49, "hole_mass_mₑ": 0.83, "hole_density_of_states_mass_mₑ": 9.0, "effective_density_of_valence_states_at_300_K_per_cm3": 6.7e+20, "valence_top_at": "L", "distance_to_the_next_valence_band_eV": 0.0}, "structure": {"cell": {"a": 7.927}, "sites": [["Sr", "8c", 0.25, 0.25, 0.25], ["Zn", "4a", 0, 0, 0], ["Mo", "4b", 0.5, 0.5, 0.5], ["O", "24e", 0.2594, 0, 0]], "relaxed_in": "r²SCAN", "starting_structure": "a calculated one from the Materials Project"}, "ground_state": {"method": "r²SCAN", "program": "dft", "energy_above_hull_meV_per_atom": 13, "magnetic_order": "none"}, "notes_on_the_results": {"notes": ["Two bands meet at the valence top.", "The remaining notes are on the crystal's structure and ground state.", "Another structure of this formula, a measured one (COD 1563082) in space group I4/m, lies 11 meV per atom below the crystal."]}, "run_times": {"this_property": ["r²SCAN single point with band energies, 2 runs (10 atoms, 4×4×4 k-mesh): 7 s (bands at 22 k-points) and 11 s (bands at 137 k-points) on 4 vCPUs (AMD EPYC).", "r²SCAN single point with band energies, 4 runs (10 atoms, 4×4×4 k-mesh): from 5 s (bands at 253 k-points) to 8 s (bands at 320 k-points) on 16 vCPUs (AMD EPYC), summing to 27 s.", "BoltzTraP2, band interpolation and Boltzmann transport (10 atoms, 6 bands, 622 irreducible k-points): 31 s on 4 vCPUs (AMD EPYC).", "Together these used 10 vCPU-minutes."]}}